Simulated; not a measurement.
{"formula": "C16H16O3", "space_group": "P-1", "property": "refractive index and optical absorption", "method": {"name": "r²SCAN+rVV10 by independent particles, moved to HSE06's gap, without excitons, local fields, phonons or spin–orbit coupling", "program": "dft", "known_error": "In our tests on three crystals of molecules or rare-gas atoms the refractive index was 6 to 9% too high, partly because their relaxed cells are denser than the measured ones."}, "notes": ["Local fields, which are strong in a molecule or a molecular ion, would lower the index most along its bonds, and can halve the birefringence, though they hardly changed a carbonate's.", "The onsets rest on HSE06's gap, which is too narrow in such crystals, and leave out excitons, which lower a real edge and so take back much of that error, or reverse it. In our two tests, that gap lay 0.3 and 0.4 eV above the measured edge of absorption.", "Coordinates of k are in the reciprocal axes of the conventional cell.", "The remaining notes are on the crystal's structure and ground state.", "In a crystal of molecules, the gap in r²SCAN+rVV10 was typically 35 to 45% narrower than by G₀W₀ in our tests."], "values": {"refractive_index_at_long_wavelengths": 1.74, "electronic_permittivity": 3.01, "refractive_index_at_589_nm": 1.78, "refractive_index_at_589_nm_by_polarisation": {"at 34° from a": 1.66, "at 28° from c": 1.81, "at 31° from b": 1.86}, "birefringence_at_long_wavelengths": 0.174, "birefringence_at_589_nm": 0.2, "abbe_number": 26, "onset_of_direct_absorption_at_1_per_μm_eV": 4.52, "onset_above_band_gap_eV": 0.03, "onset_of_direct_absorption_at_10_per_μm_eV": 4.55, "direct_absorption_at_589_nm_per_μm": 0, "efficiency_of_an_ideal_solar_cell_0.5_μm_thick_by_direct_absorption_percent": 0.0}, "structure": {"cell": {"a": 7.57, "b": 7.759, "c": 11.144, "alpha": 101.69, "beta": 97.16, "gamma": 95.8}, "sites": [["C", "2i", -0.0271, 0.2291, 0.4393], ["C", "2i", -0.0127, 0.3391, 0.3471], ["C", "2i", 0.0377, 0.4156, 0.2708], ["C", "2i", 0.0871, 0.1418, 0.8172], ["C", "2i", 0.1425, 0.4744, 0.1806], ["C", "2i", 0.1308, 0.133, 0.4375], ["C", "2i", 0.2136, 0.2027, 0.0301], ["C", "2i", 0.2526, 0.324, 0.1443], ["C", "2i", 0.2692, 0.0344, 0.0158], ["C", "2i", 0.2679, 0.0756, 0.4134], ["C", "2i", 0.3367, 0.6881, 1], ["C", "2i", 0.3508, 0.981, 0.1193], ["C", "2i", 0.3581, 0.2736, 0.24], ["C", "2i", 0.3962, 0.1002, 0.2343], ["C", "2i", 0.4299, 0.0417, 0.3564], ["C", "2i", 0.4509, 0.4712, 0.6547], ["H", "2i", -0.0293, 0.3117, 0.5312], ["H", "2i", 0.0139, 0.2112, 0.7557], ["H", "2i", 0.0061, 0.0173, 0.8179], ["H", "2i", 0.0579, 0.4961, 0.0999], ["H", "2i", 0.151, 0.8641, 0.5824], ["H", "2i", 0.2148, 0.1152, 0.7853], ["H", "2i", 0.1921, 0.6774, 0.9709], ["H", "2i", 0.2253, 0.6013, 0.2228], ["H", "2i", 0.2419, 0.9434, 0.9267], ["H", "2i", 0.3292, 0.53, 0.6739], ["H", "2i", 0.3714, 0.5615, 0.0166], ["H", "2i", 0.4085, 0.7261, 0.9283], ["H", "2i", 0.4252, 0.3821, 0.5638], ["H", "2i", 0.4518, 0.9025, 0.341], ["H", "2i", 0.4518, 0.8808, 0.5827], ["H", "2i", 0.4902, 0.3991, 0.7266], ["O", "2i", 0.1182, 0.2579, 0.9366], ["O", "2i", 0.3892, 0.8128, 0.1153], ["O", "2i", 0.4079, 0.3934, 0.3506]], "relaxed_in": "r²SCAN+rVV10", "starting_structure": "a measured one from the Crystallography Open Database"}, "ground_state": {"method": "r²SCAN+rVV10", "program": "dft", "energy_above_hull_meV_per_atom": 347, "magnetic_order": "none"}, "notes_on_the_results": {"notes": ["Every transition is moved up by 0.89 eV, which makes the least direct gap 4.52 eV, as in HSE06. The band gap in HSE06 is 4.49 eV, and without phonons nothing is absorbed between the two.", "The transition across r²SCAN+rVV10's least direct gap, at a point near k = (−0.42, 0.5, 0.14), is weak: its Kane energy 2|p|²/m is 0.03 eV, as a mean over polarisations. The first transition at that point whose mean Kane energy is 1 eV or more lies 0.56 eV higher. But absorption is strong just above that gap, so the transition across the least direct gap doesn't describe the edge.", "Some polarisation reaches 1 per μm at 4.52 eV, and at 5.01 eV all of them do, a spread of 0.49 eV. The first polarisation lies at 38° from b and the last at 39° from a, 74° apart. In between, the strongest absorption falls back to 0.24 per μm, at 4.90 eV.", "Up to 12 eV, the mean ε₂, smoothed by 0.1 eV, has peaks of 1.1 at 4.6 eV, 3.1 at 5.1 eV and 2.2 at 7.8 eV.", "The remaining notes are on the crystal's structure and ground state.", "Its volume ends 7% smaller than in the measured structure from which it began. The calculation leaves out thermal and zero-point expansion."]}, "run_times": {"this_property": ["HSE06 single point with band energies (70 atoms, 12 k-points, bands at 8 k-points): 36 s on 32 vCPUs (Intel Xeon).", "r²SCAN+rVV10 single point with independent-particle optics (70 atoms, 36 k-points, 18-point k-mesh for the optics, 258 bands, k·p interpolation between the k-points): 72 s on 16 vCPUs (Intel Xeon).", "r²SCAN+rVV10 single point with independent-particle optics (70 atoms, 36 k-points, 1 k-point for the optics, 102 empty bands): 57 s on 16 vCPUs (Intel Xeon).", "Together these used 54 vCPU-minutes."]}}